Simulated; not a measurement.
{"title": "Selective deposition: a molecule's loss from a full layer of BuSH [butanethiol] on bare Ru(0001), by H₂ [hydrogen]", "notation": "A star marks what is bound to the surface. Where an atom or a bond is called the face's, it may be the layer's.", "scope": "Only a few sorts of loss were searched, and “the by-product” is whatever leaves the layer. The co-reactant has to react within the layer. Any that splits elsewhere on the metal and diffuses in is left out. No other isomer of what leaves was searched.", "series": [{"series": "Selective deposition: a molecule's loss from a layer of BuSH [butanethiol] on each surface, by H₂ [hydrogen]", "what_changes": "the surface"}, {"series": "Selective deposition: a molecule's loss from a layer of each inhibitor on bare Ru(0001), by H₂ [hydrogen]", "what_changes": "the inhibitor"}, {"series": "Selective deposition: a molecule's loss from a layer of BuSH [butanethiol] on bare Ru(0001), by each co-reactant", "what_changes": "the co-reactant"}], "method": {"slab": "The slab was cut from the bulk crystal, with 4 atomic layers. The lowest 2 are held at the bulk's places. Its pattern was then repeated in a wider cell. It carries a layer of C₄H₉S from BuSH, held by S–Ru bonds (BuSH → C₄H₉S* + ½ H₂), with 9 in the cell, or 5.7 per nm². Learned potentials proposed that packing, and it's full by our own criterion. For each sort of loss up to three molecules were tried, from the half that the potential finds better held (or the nearest pairs, for a disulfide), and the easiest is given. A weaker one may go sooner, and the last ones later. For this record DFT relaxed all but the 50 held atoms of the slab's 226 (Ru₁₀₀C₃₆H₈₁S₉), in a periodic cell of 13.49 by 13.49 Å at 120° (1.57 nm²) that is 30 Å high.", "dft": "Plane-wave PAW DFT, with a cutoff of 510 eV (around which the plane waves fade out), a 2×2 mesh of k-points shifted from Γ by 0.5 and 0.5 of a step, Gaussian smearing of 0.2 eV and a dipole correction. Each gas is one molecule in a box, at the same cutoff. Structures were converged on r²SCAN+rVV10's own forces, to 0.03 eV/Å unless a doubt says otherwise, by our optimiser, in which a learned potential only chooses the next point. Each energy is then a single point with a search for lower electronic states, magnetic ones included. The values in optB88-vdW, rev-vdW-DF2 and RPBE are such single points on r²SCAN+rVV10's structures, and not those methods' own minima or saddles. RPBE has no dispersion term, so can put a state that dispersion binds, as it does a large adsorbed molecule, far too high.", "search_for_poses": "The bound state is the lowest unreacted one that the searches for reactions met, so only places near the reacting sites were tried.", "search_for_reactions": "The sorts of reaction were chosen by rule, from the molecule's groups and the face's sites. Each was searched with the potential PET-MAD (PET-MAD-S 1.6, learned from r²SCAN without spin), with D3(BJ) added, from many docked starts at a few sites of each kind, by climbing from half-made bonds and by driving them. DFT followed the likeliest paths of the likeliest sorts, going by their tops and by how firmly their products are held. A product is its own path's, and a lower one may lie at another site. A saddle has a negative curvature in DFT, and was followed down on both sides. No barrier was searched for between the gas, the bound state and a path's own start. A lower path, or another reaction altogether, may exist.", "warnings": "The optimiser's points go through the program's interface for dynamics, which can warn of a trajectory's energy whenever the search jumps to an unrelated structure. A real change of electronic state at a given structure shows against its single point, and is then listed as a doubt.", "states": "All of these are r²SCAN+rVV10's, unless a key names another method. An atom's number is its place in the cell, and a bonded neighbour is any atom within about 1.3 times the sum of the covalent radii, which at a saddle can be a mere contact. Energies count from the surface before the step, with any arriving gas far away. An imaginary wavenumber is from DFT's curvature along a direction that the optimiser's model gave, so its size is a lower limit. Where a molecule has no bound empty level, its LUMO is a state of its box. The dipole is the whole cell's, and is positive where its positive end is on top. Lists of vibrations hold the other atoms still, and so can give a smaller imaginary one. Positions are those of the molecule and the atoms that hold it, with the vacuum along +z."}, "known_errors": ["This method's transition states missed our check against measurements: r²SCAN+rVV10 put 18 of 19, mostly of small molecules on silicon and metals, lower against the gas than experiments do, and was off by 0.38 eV on average (76% of their mean size, or 3.7 decades in a rate at 250 °C), and rev-vdW-DF2 by 0.30 eV (59%). A second check judged r²SCAN+rVV10's mean errors by pass marks that we fixed beforehand. Its measurements are mostly of small molecules, and its desorptions mostly of weakly bound ones, near 200 K. The 55 free-energy barriers to desorption from metals were 22% off, mostly too high, which passes, but is no better than guessing one value for all (rev-vdW-DF2 was 30% off, mostly too low, and misses). Without Au and Ag r²SCAN+rVV10's error is 32%, which would miss. The 31 on bare oxides and graphite were 18% off, which passes (rev-vdW-DF2 was 29% off, and misses). The 20 prefactors of desorption were 1.5 decades off, mostly too high, which only just passes, but is no better than guessing one value for all. The 16 free-energy barriers to a first reaction on metals were 26% off, mostly too low, which misses (rev-vdW-DF2 was 26% off, mostly too low, and misses). The 14 free-energy barriers to a layer's decomposition on metals were 51% off, mostly too high, which misses, and is no better than guessing one value for all (rev-vdW-DF2 was 50% off, and misses). The worst was four times too high, in a perfect layer that left its fragments no free site, and 3 more layers gave no value. The 10 chances that a precursor reacts at a collision were 4.2 decades off, too high in 8, which misses, and is no better than guessing one value for all (rev-vdW-DF2 was 4.0 decades off, too high in 8, and misses). About half of those references are our estimates from the dose that saturates a face, whereas the calculation is for its best site. The 12 chances that H₂ or CH₄ reacts at a collision with a metal were 1.6 decades off, too high in 12, which passes (rev-vdW-DF2 was 1.0 decades off, too high in 10, and passes). The 43 full layers' densities were 27% off, which misses. On metals the outcome was right for 42 of 43 molecules that react on heating, and 18 of 27 that leave whole, which misses. Another 5 of its slowest cases hadn't ended. No rate was checked for a precursor of Mo, Ru or Hf, on a native oxide, or for any precursor on a layer.", "Outside the rates, energies are electronic ones, extrapolated to no smearing, with no zero-point, thermal or entropy terms and no spin–orbit coupling. They hold for this slab and coverage, and the slab's size wasn't varied for this case.", "The layer is one small, perfect patch, and its neighbours' rearranging adds noise to every energy. A molecule beside a gap, a step or an earlier loss may go much sooner. One that has made further bonds to the face or to its neighbours, which this layer leaves out, may go much later.", "These are calculated steps on ideal slabs, and no forecast of whether or where a film grows, even where the methods agree. A rule that we built on such steps called 22 of 50 published cases of selective deposition rightly (44%), where always saying “no selectivity” gets 25."], "doubts": ["Some of these results are doubtful; see the notes after them."], "reactions": [{"sort": "the group's replacement by the co-reactant", "equation": "C₄H₉S* + H₂ → BuSH + H*", "reacting_bonds": {"where_the_path's_search_began": "at a Ru atom bonded to nine Ru and one S, for the first molecule that was tried", "bonds_to_form": ["H228–S119"], "bonds_to_break": ["H227–H228"], "pairs_that_the_search_drew_together": ["H227–Ru78"], "bonds_free_to_break_or_stay": ["S119–Ru78", "S119–Ru79", "S119–Ru83"]}, "outcome": "Two saddles were found on the path.", "doubts": ["Some of these results are doubtful; see the notes after them."], "values": [{"quantity": "energy of the highest saddle, from the reactants apart", "eV": {"r²SCAN+rVV10": 0.68, "optB88-vdW": 0.76, "rev-vdW-DF2": 0.72, "RPBE": 1.06}, "agreement": "The slab's 3 methods with dispersion agree on the sign, and span 0.08 eV, or 12% of r²SCAN+rVV10's value. RPBE, without dispersion, has the same sign as r²SCAN+rVV10."}, {"quantity": "largest rise to a saddle on the path itself, between the two states that give it in r²SCAN+rVV10", "definition": "The energy of saddle 2 less that of intermediate 1. It's the path's largest rise from a minimum to a later saddle.", "eV": {"r²SCAN+rVV10": 1.36, "optB88-vdW": 1.25, "rev-vdW-DF2": 1.28, "RPBE": 1.21}, "agreement": "The slab's 3 methods with dispersion span 0.11 eV, or 8% of r²SCAN+rVV10's value."}, {"quantity": "reaction energy with all the products on the surface, from the reactants apart", "eV": {"r²SCAN+rVV10": 0.46, "optB88-vdW": 0.65, "rev-vdW-DF2": 0.58, "RPBE": 0.91}, "agreement": "The slab's 3 methods with dispersion agree on the sign, and span 0.19 eV, or 41% of r²SCAN+rVV10's value. RPBE, without dispersion, has the same sign as r²SCAN+rVV10."}, {"quantity": "reaction energy with the by-product in the gas, from the reactants apart", "eV": {"r²SCAN+rVV10": 1.57, "optB88-vdW": 1.74, "rev-vdW-DF2": 1.49, "RPBE": -0.63}, "agreement": "The slab's 3 methods with dispersion agree on the sign, and span 0.25 eV, or 16% of r²SCAN+rVV10's value. RPBE, without dispersion, has the opposite sign to r²SCAN+rVV10."}, {"quantity": "desorption energy of the by-product, which includes the surface's relaxation afterwards, with no barrier searched for", "eV": {"r²SCAN+rVV10": 1.11, "optB88-vdW": 1.09, "rev-vdW-DF2": 0.91, "RPBE": -1.54}, "agreement": "The slab's 3 methods with dispersion agree on the sign, and span 0.20 eV, or 18% of r²SCAN+rVV10's value. RPBE, without dispersion, has the opposite sign to r²SCAN+rVV10."}], "states": [{"state": "the path's start", "is": "a minimum", "energy_eV": 0.43, "lengths_Å": {"H228–S119": 3.02, "H227–H228": 0.74, "H227–Ru78": 3.11, "S119–Ru78": 2.34, "S119–Ru79": 2.29, "S119–Ru83": 2.34}}, {"state": "saddle 1", "is": "a saddle", "energy_eV": 0.68, "lengths_Å": {"H228–S119": 2.53, "H227–H228": 0.77, "H227–Ru78": 2.37, "S119–Ru78": 2.44, "S119–Ru79": 2.28, "S119–Ru83": 2.36}, "angles_deg": {"H227–H228–S119": 142, "Ru78–S119–H228": 56, "Ru79–S119–H228": 118, "Ru83–S119–H228": 110}, "imaginary_wavenumber_per_cm": 191, "bonded_neighbours_Å": {"Ru78": "S119 2.44, 9 Ru at 2.59 to 2.72", "Ru79": "S119 2.28, 9 Ru at 2.57 to 2.74", "Ru83": "S119 2.36, 9 Ru at 2.58 to 2.72", "S119": "C118 1.84, Ru79 2.28, Ru83 2.36, Ru78 2.44", "H227": "H228 0.77", "H228": "H227 0.77"}, "bader_charges_e": {"Ru78": 0.12, "Ru79": 0.1, "Ru83": 0.12, "S119": -0.39, "H227": -0.02, "H228": -0.04}, "work_function_eV": 2.83, "dipole_e_Å": 2.0}, {"state": "intermediate 1", "is": "a minimum", "energy_eV": -0.87, "lengths_Å": {"H228–S119": 2.92, "H227–H228": 2.63, "H227–Ru78": 3.22, "S119–Ru78": 2.35, "S119–Ru79": 2.29, "S119–Ru83": 2.37}, "bonded_neighbours_Å": {"Ru78": "H228 1.82, S119 2.35, 9 Ru at 2.60 to 2.78", "Ru79": "S119 2.29, 9 Ru at 2.57 to 2.73", "Ru83": "S119 2.37, 9 Ru at 2.58 to 2.73", "S119": "C118 1.84, Ru79 2.29, Ru78 2.35, Ru83 2.37", "H227": "Ru77 1.82, Ru98 1.84, Ru97 1.91", "H228": "Ru77 1.80, Ru78 1.82, Ru82 1.90"}, "bader_charges_e": {"Ru78": 0.16, "Ru79": 0.1, "Ru83": 0.12, "S119": -0.37, "H227": -0.23, "H228": -0.23}, "work_function_eV": 2.83, "dipole_e_Å": 2.0, "other_bonds_since_the_reactants": "Ru77–H227, Ru77–H228, Ru78–H228, Ru82–H228, Ru97–H227 and Ru98–H227 formed"}, {"state": "saddle 2", "is": "a saddle", "energy_eV": 0.5, "lengths_Å": {"H228–S119": 1.46, "H227–H228": 2.21, "H227–Ru78": 1.92, "S119–Ru78": 2.48, "S119–Ru79": 2.26, "S119–Ru83": 2.34}, "angles_deg": {"H227–H228–S119": 146, "Ru78–S119–H228": 53, "Ru79–S119–H228": 112, "Ru83–S119–H228": 110}, "imaginary_wavenumber_per_cm": 72, "bonded_neighbours_Å": {"Ru78": "H227 1.92, H228 1.97, S119 2.48, 9 Ru at 2.59 to 2.73", "Ru79": "S119 2.26, 9 Ru at 2.57 to 2.74", "Ru83": "S119 2.34, 9 Ru at 2.57 to 2.73", "S119": "H228 1.46, C118 1.85, Ru79 2.26, Ru83 2.34, Ru78 2.48", "H227": "Ru77 1.80, Ru98 1.88, Ru78 1.92", "H228": "S119 1.46, Ru78 1.97"}, "bader_charges_e": {"Ru78": 0.09, "Ru79": 0.07, "Ru83": 0.09, "S119": -0.14, "H227": -0.25, "H228": -0.03}, "work_function_eV": 2.75, "dipole_e_Å": 2.07, "other_bonds_since_the_reactants": "Ru77–H227 and Ru98–H227 formed"}, {"state": "the path's end", "is": "a minimum", "energy_eV": 0.46, "lengths_Å": {"H228–S119": 1.37, "H227–H228": 2.55, "H227–Ru78": 1.92, "S119–Ru78": 2.72, "S119–Ru79": 2.28, "S119–Ru83": 2.43}, "bonded_neighbours_Å": {"Ru78": "H227 1.92, 9 Ru at 2.54 to 2.73, S119 2.72", "Ru79": "S119 2.28, 9 Ru at 2.58 to 2.76", "Ru83": "S119 2.43, 9 Ru at 2.58 to 2.74", "S119": "H228 1.37, C118 1.85, Ru79 2.28, Ru83 2.43, Ru78 2.72", "H227": "Ru77 1.80, Ru98 1.90, Ru78 1.92", "H228": "S119 1.37"}, "bader_charges_e": {"Ru78": 0.08, "Ru79": 0.06, "Ru83": 0.08, "S119": -0.07, "H227": -0.27, "H228": -0.03}, "work_function_eV": 2.74, "dipole_e_Å": 2.07, "other_bonds_since_the_reactants": "Ru77–H227 and Ru98–H227 formed"}, {"state": "the surface after the step", "is": "a minimum", "lengths_Å": {"H227–Ru78": 1.95}, "bonded_neighbours_Å": {"Ru78": "H227 1.95, 9 Ru at 2.55 to 2.74", "Ru79": "9 Ru at 2.55 to 2.71", "Ru83": "S203 2.43, 9 Ru at 2.58 to 2.75", "H227": "Ru77 1.79, Ru98 1.88, Ru78 1.95"}, "bader_charges_e": {"Ru78": 0.05, "Ru79": -0.01, "Ru83": 0.06, "H227": -0.27}, "work_function_eV": 2.81, "dipole_e_Å": 2.02, "other_bonds_since_the_reactants": "Ru77–H227, Ru83–S203 and Ru98–H227 formed"}, {"state": "the leaving gas", "is": "a molecule of C₄H₁₀S", "lengths_Å": {"H228–S119": 1.34}, "bonded_neighbours_Å": {"S119": "H228 1.34, C118 1.82", "H228": "S119 1.34"}, "bader_charges_e": {"S119": 0.0, "H228": -0.06}, "homo_lumo_gap_eV": {"r²SCAN+rVV10": 5.37}}], "vibrations_at_its_top": {"method": "r²SCAN+rVV10, harmonic, with imaginary wavenumbers written as negative", "moving_atoms": "C4H11S", "zero_point_energy_less_the_reactants_eV": 0.08, "wavenumbers_per_cm": [3882, 3087, 3077, 3074, 3045, 3026, 3015, 3008, 3004, 2989, 1496, 1487, 1482, 1472, 1429, 1394, 1368, 1322, 1301, 1285, 1214, 1194, 1108, 1065, 1041, 1026, 900, 894, 764, 726, 677, 582, 506, 434, 392, 367, 330, 275, 261, 235, 217, 179, 160, 136, 131, 84, 60, -159]}, "positions_Å": {"saddle 1": "Ru78 6.75 0.78 12.33; Ru79 4.03 0.77 12.28; Ru83 5.39 3.11 12.31; C115 5.07 2.25 19.37; C116 4.42 1.59 18.17; C117 5.11 1.94 16.85; C118 4.34 1.36 15.68; S119 5.22 1.55 14.07; H120 6.13 1.99 19.44; H121 5.01 3.34 19.30; H122 4.59 1.95 20.31; H123 3.37 1.90 18.11; H124 4.42 0.50 18.29; H125 5.18 3.03 16.73; H126 6.14 1.56 16.86; H127 3.37 1.85 15.54; H128 4.17 0.28 15.77; H227 8.05 0.12 14.20; H228 7.49 0.53 14.53", "the surface after the step": "Ru77 9.44 0.79 12.34; Ru78 6.71 0.82 12.32; Ru79 4.06 0.76 12.28; Ru83 5.41 3.08 12.33; Ru98 8.06 -1.56 12.36; H227 8.16 0.04 13.34"}, "notes_on_the_results": {"doubts": ["The path's start lies 0.43 eV above the reactants apart. No path up to it was converged, so a higher saddle may lie there.", "Another proposed path, which might be lower, came to nothing in DFT. The path has a hump, at which no saddle was found.", "At saddle 1 none of the step's own bonds is clearly forming or breaking: each is either well beyond a bond's length or little changed by the unstable mode, in which H228 moves most. So it's either a very loose saddle or that of another motion on the way, such as a group's turning. Values that rest on it are this path's, and a better path may lie lower."]}}], "rates": {"about": "Rates are by transition-state theory, from each named method's energies on r²SCAN+rVV10's structures, with a value for each temperature. The spread is the range of the methods' logarithms. rev-vdW-DF2 and optB88-vdW are close kin, so their agreement shows little. Gases are ideal, with their translation, rigid rotation, symmetry number and spin. Calculated vibrations are r²SCAN+rVV10's harmonic ones, of the whole molecule and of the surface's light atoms that it engages. A small imaginary one counts as real, and any under 50 cm⁻¹ is raised to that. Every site is taken to cover 0.2 nm², to match the calculated one, to ignore its neighbours and to trap each molecule that strikes it while it's empty. Desorption follows from that by detailed balance. “At once” marks a constant over kT/h, about 10¹³ s⁻¹, where this theory fails and no spread is given. A reaction's rate is how fast an unreacted site is converted for good, if that were its only reaction. A layer's group that leaves as a molecule counts as lost only once it's in the gas. The rate includes the wait for a molecule, so it can't exceed the collisions, and methods that all reach that limit may still differ on the barrier. Tunnelling, other conformers and a weakly bound molecule's free gliding are left out, so the spread isn't the whole error. These are single steps on an ideal face, and not rates of growth.", "celsius": [150, 250, 350, 450], "gas_pressure_Pa": 10, "log10_collisions_with_a_site_per_second": [5.3, 5.2, 5.2, 5.1], "reactions": [{"equation": "C₄H₉S* + H₂ → BuSH + H*", "vibrations": "calculated", "log10_reverse_rate_constant_per_second": {"r²SCAN+rVV10": [11.1, 11.6, 12.0, 12.2], "rev-vdW-DF2": [11.9, 12.3, 12.5, 12.7], "optB88-vdW": [12.3, 12.6, 12.8, 12.9], "spread": [1.2, 1.0, 0.8, 0.7]}, "desorption_of_its_by_product": {"log10_prefactor_per_second_at_250_C": 19.0, "arrhenius_activation_energy_eV_at_250_C": {"r²SCAN+rVV10": 1.02, "rev-vdW-DF2": 0.83, "optB88-vdW": 1.01}, "log10_rate_constant_per_second": {"r²SCAN+rVV10": [6.8, 9.1, 10.7, 11.8], "rev-vdW-DF2": [9.1, 11.0, 12.3, 13.2], "optB88-vdW": [7.0, 9.3, 10.8, 11.9], "spread": [2.3, 1.9, 1.6, 1.4]}}, "log10_chance_that_a_colliding_molecule_reacts_before_it_leaves": {"r²SCAN+rVV10": [-15.0, -11.4, -9.0, -7.5], "rev-vdW-DF2": [-14.0, -10.7, -8.6, -7.4], "optB88-vdW": [-17.0, -13.1, -10.4, -8.6], "spread": [3.0, 2.4, 1.8, 1.2]}, "log10_rate_per_site_per_second": {"r²SCAN+rVV10": [-9.9, -6.2, -3.9, -2.3], "rev-vdW-DF2": [-8.8, -5.5, -3.4, -2.2], "optB88-vdW": [-11.8, -7.9, -5.3, -3.4], "spread": [3.0, 2.4, 1.9, 1.2]}}]}, "notes_on_the_results": {"doubts": ["The layer is crowded, in that its weakest molecule gains 1.0 eV less than a lone one in r²SCAN+rVV10. Any one molecule's loss can relieve that, so a fast loss may only thin the layer.", "No bound state of the whole molecule was found."]}, "run_times": ["r²SCAN+rVV10 relaxation, with the learned potential PET-MAD choosing the steps, 6 runs (213 to 228 atoms): 314 to 580 s each on 16 vCPUs (AMD EPYC, Intel Xeon).", "r²SCAN+rVV10 single point, with a search for lower electronic states, 11 runs (213 to 228 atoms): 2,019 to 6,583 s each on 16 vCPUs (AMD EPYC, Intel Xeon).", "r²SCAN+rVV10 relaxation of a molecule in the DFT code, with the learned potential PET-MAD choosing the steps, 2 runs (2 to 15 atoms): 15 to 73 s each on 8 vCPUs (AMD EPYC, Intel Xeon).", "r²SCAN+rVV10 single point of a molecule in the DFT code, with a search for lower electronic states, 2 runs (2 to 15 atoms): 15 to 75 s each on 8 vCPUs (AMD EPYC, Intel Xeon).", "search for the step's paths with the learned potential PET-MAD and D3(BJ) (228 atoms): 11,094 s on 32 vCPUs (AMD EPYC).", "r²SCAN+rVV10 search for saddles and their ends in the DFT code, with the learned potential PET-MAD choosing the steps, 3 runs (228 atoms): 3,918 to 30,730 s each on 16 vCPUs (AMD EPYC).", "anneals by molecular dynamics, and relaxations with a learned potential, and not DFT (213 atoms): 58 s on one shared H100.", "rev-vdW-DF2 single point of a molecule in the DFT code, with a search for lower electronic states, 2 runs (2 to 15 atoms): 9 to 52 s each on 8 vCPUs (AMD EPYC, Intel Xeon).", "optB88-vdW single point of a molecule in the DFT code, with a search for lower electronic states, 2 runs (2 to 15 atoms): 10 to 48 s each on 8 vCPUs (AMD EPYC, Intel Xeon).", "RPBE single point of a molecule in the DFT code, with a search for lower electronic states, 2 runs (2 to 15 atoms): 5 to 28 s each on 8 vCPUs (AMD EPYC, Intel Xeon).", "a run of the DFT code that needed more memory, 3 runs (226 to 228 atoms): 1,224 to 2,043 s each on 16 vCPUs (AMD EPYC, Intel Xeon).", "rev-vdW-DF2 single point, with a search for lower electronic states (226 atoms): 583 s on 32 vCPUs (AMD EPYC).", "optB88-vdW single point, with a search for lower electronic states (226 atoms): 1,335 s on 16 vCPUs (AMD EPYC).", "RPBE single point, with a search for lower electronic states (226 atoms): 1,309 s on 16 vCPUs (AMD EPYC).", "rev-vdW-DF2 single points on 6 structures in the DFT code, with a search for lower electronic states (228 atoms): 3,077 s on 32 vCPUs (AMD EPYC).", "optB88-vdW single points on 6 structures in the DFT code, with a search for lower electronic states (228 atoms): 3,604 s on 32 vCPUs (Intel Xeon).", "RPBE single points on 6 structures in the DFT code, with a search for lower electronic states (228 atoms): 6,087 s on 16 vCPUs (Intel Xeon).", "r²SCAN+rVV10 force constants by finite differences in the DFT code, 6 runs (213 to 228 atoms): 942 to 7,463 s each on 16 vCPUs (AMD EPYC, Intel Xeon).", "r²SCAN+rVV10 force constants by finite differences in the DFT code, 2 runs (2 to 15 atoms): 29 to 423 s each on 8 vCPUs (AMD EPYC)."]}